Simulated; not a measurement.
{"defect": "a dangling bond on Si, backed by three Si", "passivant": "SH", "place": "0.7 Å into the Si from interface 2, the lower (001) face of Si under HfO₂", "stack": "HfO₂ on Si(001)", "series": ["one dangling bond's passivants (at H124, a dangling bond on Si, backed by three Si) in a stack of HfO₂ on Si(001), by the passivant", "SH on the dangling bonds in a stack of HfO₂ on Si(001)"], "model": "The clean cell has 237 atoms and is 10.9 × 10.9 Å in the plane. It repeats 17 Å of Si and 14 Å of amorphous HfO₂, with no vacuum. The cell is a periodic stack of 17 Å of Si(001), at its own r²SCAN lattice in the plane, and 14 Å of amorphous HfO₂, of about 10.0 g/cm³. The channel's two faces have 24 Si–O and 4 Si–H bonds, and 2 Si–Si between their own atoms. The film has just enough oxygen to close every shell. The learned potentials NEP89 and PET-MAD melted the film and cooled it over about 160 ps, with restraints that kept the faces' chosen bonds, the layers and a small dipole, and kept it from crystallising. It was chosen from several such quenches for a clean gap and a weak field in the channel, in r²SCAN. r²SCAN made and undid 24 defects in it, to let it settle, and relaxed its atoms and its period. A real interface has many local structures, and this is only one model.", "method": "Plane-wave PAW DFT in our DFT code, with waves that fade out about a cutoff of 510 eV and end at 561, the one k-point (¼, ¼, ¼) and 0.01 eV of Gaussian smearing. The meta-GGA r²SCAN and the screened hybrid HSE06 each relaxed all the atoms, at a fixed lattice. The learned potential PET-MAD, which knows no charge, relaxed 9 starts of the bare defect and 54 with the passivant, and proposed their forms. Rough neutral single points, and then the relaxed states' orbitals, suggested which charges could be stable with the Fermi level between about -1.6 and 2.7 eV on HSE06's scale below. No charge past ±4 was tried, nor past ±2 in a cell that differs from the clean one only by an O atom or an added H. r²SCAN relaxed the likeliest forms, and any that were built by rule, with the charge +1, 0 or −1 when bare and 0 with the passivant. In each charge that the passivated one held, it also relaxed any new form among the lowest two that another learned potential found from those forms and 32 or more distortions. For the passivated defect that search had two rounds, whose starts and forms are counted together, repeats included. The second had more and other distortions, and handed up to twice as many forms to r²SCAN. HSE06 relaxed the lowest of them, and further starts. Each charge's lowest state was then solved again with a free spin and a search for lower electronic states. A charge counts only if it stays at the defect, and its periodic images are removed by this study's own solution of Komsa and Pasquarello's model for layered dielectrics. The single points are only of the charges that HSE06 holds. So small a cell can't show a shallow level. A layer's band edges are calculated apart, in the same functional on a k-mesh, and lined up by the potential at its inner atoms. They are the bulk material's, and lack a thin layer's confinement, though a monolayer's are those of the lone sheet. A crystal's have r²SCAN's shift from spin–orbit coupling, which nothing else has, and a glass's lie in the tails of its bands. No energy has vibrations or temperature.", "known_errors": "Against 10 measured activation energies of H₂'s reaction with dangling bonds and of the H's loss, with zero-point terms, HSE06 was 0.35 eV off on average (16% of their size). That missed our marks, but beat predicting no change between like cases. The others' mean misses were: HISS 0.36 eV (17%), r²SCAN 0.39 eV (18%). At the Si and Ge of a channel, its barriers counted from H₂ in the gas were on average 0.33 eV too low (21%), and its energies to free an H atom 0.48 eV too high (18%). Some of the measured barriers count from H₂ dissolved in the oxide, which could move that first error by 0.1 eV (6%) either way. Those are all in Si, SiGe, SiC or SiO₂, and no other material's, passivant's or step's energy was checked. r²SCAN's anharmonic X–H stretches were on average 2.6% from 12 measured ones, some of them on free surfaces. That failed our check, as it did no better between like cases than predicting no change. Against 10 measured levels of dangling bonds at Si and SiC under SiO₂, HSE06 was 0.58 eV off on average (28% of the gap). That failed our check, as it did no better between like cases than predicting no change. On Si its +1/0 levels were on average 0.31 eV too low (28%), and its 0/−1 levels 0.13 eV too high (12%). On SiC those of a C adatom over a second-layer C, which may not be the measured centre, were 2.01 eV too high (62%). Against 46 measured levels of main-group defects in bulk crystals, placed in the middle of such stacks' channels, HSE06 gave a value for 43, and was 0.13 eV off on average (7% of the gap). That missed our marks, but beat predicting no change between like cases. Against 24 measured levels of transition metals placed likewise, HSE06 was 0.18 eV off on average (13% of the gap). That passed our check. Against 9 measured levels in insulators, which are less surely assigned, HSE06 gave a value for 7, and was 0.54 eV off on average (8% of the insulator's calculated gap), mostly too low. That missed our marks, but beat predicting no change between like cases. Against 36 measured valence offsets at insulators, HSE06 was 0.73 eV off on average (36% of their size), mostly too low. That missed our marks, but beat predicting no change between like cases. HSE06's isotropic hyperfine couplings were a median of 22% from 9 measured ones. That missed our marks, but beat predicting no change between like cases. This stack's HSE06 barrier for holes from Si into amorphous HfO₂, as a mean over its interfaces, is 0.20 eV (8%) under the median of 6 laboratories' measurements, which span 0.6 eV. This stack's HSE06 barrier for electrons from the valence edge of Si into amorphous HfO₂, as a mean over its interfaces, is 0.07 eV (2%) under one laboratory's measurement. A 4×4 k-mesh moved r²SCAN's formation energies of seven defects by up to 0.03 eV (about 1%) in a stack on Si that is 12 Å wide, and a Si vacancy's by 0.18 eV (about 5%) in one of 11 Å. The search for forms had one round unless the method says two, and it can miss a lower one, above all in a glass. After one round, a harder search put some charge over 0.1 eV lower in r²SCAN in 18 of 70 random defects, by 0.55 eV on average (19% of those formation energies) and up to 1.3. After two, a third round did so in 8 of 50 others, by 0.47 eV on average (23% of those formation energies) and up to 1.0. A state with fewer than two unpaired electrons had our DFT code's light search for lower electronic states, and its standard one lowered none of 180 such states. In 139 defects, VASP's r²SCAN levels on the same structures differed by 0.02 eV on average (0.8% of the first layer's HSE06 gap). In 73 cases drawn at random, a wider search from another seed found a passivated form over 0.1 eV lower in r²SCAN for 21, by up to 3.44 eV (74% of its binding energy). In 69 cases, VASP's r²SCAN binding energy on the same structures differed by 0.03 eV on average (0.5%).", "notes": ["The stack was built round an H atom at this site, so a larger passivant may have less room than one that was there as the insulator grew.", "In each charge the search preferred forms in which the passivant stays as a cap on that atom. One with other bonds can be lower.", "In HSE06 the passivant isn't only a cap, as it also bonds to other atoms: in charge 0, Hf169. Such a charge's energies aren't those of one bond.", "Bare: At a level outside the gap of Si, one of the two charges would in time give its carrier to those bands. It stays at the defect here, since this thin cell's gap is wider or its own atoms hold it.", "With the passivant: In r²SCAN charge 0 lies 0.47 eV lower, by its relaxation alone, once the defect has moved to a site nearby, which isn't counted here.", "With the passivant: No other charge was run, as no form had an orbital at the defect that could take one in that range. This cell can't show a shallow level.", "With the passivant: The defect may have further levels in its own layer's wider gap, since a charge whose orbital lies in the bands of Si can't be kept on it here.", "With the passivant: In charge 0 it lies 0.4 Å into the amorphous HfO₂ from interface 2, the lower (001) face of Si under HfO₂."], "conventions": "Edges, levels and orbitals count from each functional's own valence edge of Si, where that layer comes nearest to the bare defect. A built-in field makes that edge vary with depth, which moves any energy that changes the charge. A binding energy is what it takes to remove the passivant, and a reaction energy is negative where passivation gives energy off. A solid element has its r²SCAN structure, a dense k-mesh, and no spin unless it's Cr, Mn, Fe, Co or Ni. An energy at an edge or at mid-gap has the Fermi level there in Si, and each defect in its lowest held charge. Atoms keep their numbers in the clean stack, added ones follow those, and z runs across the layers. Each near atom is at its periodic image nearest the defect, so a bond may cross the cell's edge. An IAO charge is an atom's charge in our DFT code's intrinsic atomic orbitals.", "band_edges_eV": {"HSE06": {"Si": {"valence": 0.0, "conduction": 1.13}, "amorphous HfO₂": {"valence": -2.86, "conduction": 2.69}}, "HISS": {"Si": {"valence": 0.0, "conduction": 1.41}, "amorphous HfO₂": {"valence": -3.22, "conduction": 3.13}}, "TASK": {"Si": {"valence": 0.0, "conduction": 1.0}, "amorphous HfO₂": {"valence": -2.6, "conduction": 2.71}}, "r²SCAN": {"Si": {"valence": 0.0, "conduction": 0.76}, "amorphous HfO₂": {"valence": -2.33, "conduction": 2.11}}, "G₀W₀ from HSE06, in the bulk crystal, on HSE06's scale, with no like correction to the defect's levels": {"known_error": "G₀W₀'s edges aren't shown to be better than the hybrids'. It has no vertex terms or vibrations, its gap of Si is 1.41 eV, or 26% over the 1.12 measured at room temperature, and a start from r²SCAN made seven crystals' gaps 6 to 15% narrower.", "Si": {"valence": -0.55, "conduction": 0.86}}}, "binding_energy_eV": {"against a free SH radical": {"with both in charge 0": {"HSE06": 3.59, "HISS": 3.7, "r²SCAN": 3.77}, "at the valence edge": {"HSE06": 3.59, "HISS": 3.67, "r²SCAN": 3.62}, "at mid-gap": {"HSE06": 3.08, "HISS": 3.3, "r²SCAN": 3.24}, "at the conduction edge": {"HSE06": 2.52, "HISS": 2.6, "r²SCAN": 2.86}}}, "reaction_energy_at_mid-gap_eV": {"exchanging atoms with orthorhombic S₈ and H₂ molecules": {"HSE06": -1.73, "HISS": -2.07, "r²SCAN": -1.8}, "from H₂S, giving off 1/2 H₂": {"HSE06": -1.31, "HISS": -1.57, "r²SCAN": -1.52}}, "effect on the gap of Si": {"bare, it has a deep level in the gap; with the passivant, it is neutral across the gap": ["HSE06", "HISS"], "bare, it has the charge −1 across the gap, as a fixed charge or an ionised acceptor; with the passivant, it is neutral across the gap": ["r²SCAN"]}, "lowest_held_charges_as_the_Fermi_level_rises_through_that_gap": {"bare": {"HSE06": ["0", "−1"], "HISS": ["+1", "0", "−1"], "TASK": ["−1"], "r²SCAN": ["−1"]}, "passivated": {"HSE06": ["0"], "HISS": ["0"], "r²SCAN": ["0"]}}, "charge_transition_levels_eV": {"bare": {"+1/0": {"HSE06": -0.11, "HISS": 0.03, "TASK": -0.63, "r²SCAN": -0.42}, "0/−1": {"HSE06": 0.05, "HISS": 0.3, "TASK": -0.27, "r²SCAN": -0.15}}, "passivated": "No deep level was found."}, "agreement_of_the_functionals": {"spread_of_the_binding_energy_at_mid-gap": "0.22 eV, or 7% of HSE06's binding energy", "all_give_the_reaction_with_the_elements_one_sign": true, "all_give_one_effect_on_the_gap": false}, "bare_at_mid-gap_in_HSE06": [{"charge": "−1", "net_spin_moment_mu_B": 0, "atoms": [{"atom": "Si6", "bonds_angstrom": {"Si13": 2.354, "Si7": 2.422, "Si14": 2.428, "Hf169": 3.15}, "bond_angles_degrees": [94.8, 96.6, 100.1, 100.3, 104.0, 154.0], "iao_charge": -0.39, "iao_charge_in_the_clean_stack": 0.05}], "new_bonds_angstrom": {"Si6–Hf169": 3.15}, "largest_move_of_a_host_atom_angstrom": {"within 5 Å": 0.42, "beyond": 0.15}, "localised_orbitals": [{"eV": -0.51, "spin": "both", "filling": 1.0, "share_on_the_near_atoms": 0.55, "largest_shares": {"Si6": 0.22, "Si7": 0.06, "Si13": 0.05, "Si21": 0.04}}], "included_correction_for_periodic_images_eV": 0.03}], "passivated_in_HSE06": [{"charge": "0", "net_spin_moment_mu_B": 0, "atoms": [{"atom": "S238", "bonds_angstrom": {"H239": 1.347, "Si6": 2.216, "Hf169": 2.802}, "bond_angles_degrees": [94.1, 97.0, 109.3], "iao_charge": -0.2}, {"atom": "H239", "bonds_angstrom": {"S238": 1.347}, "iao_charge": 0.15}, {"atom": "Si6", "bonds_angstrom": {"S238": 2.216, "Si14": 2.316, "Si13": 2.319, "Si7": 2.421}, "bond_angles_degrees": [107.5, 107.9, 109.0, 109.2, 109.4, 113.6], "iao_charge": 0.14, "iao_charge_in_the_clean_stack": 0.05}, {"atom": "O123", "bonds_angstrom": {"Si5": 1.633, "Hf169": 2.048}, "bond_angles_degrees": [141.3], "iao_charge": -0.86, "iao_charge_in_the_clean_stack": -0.88}, {"atom": "Hf211", "bonds_angstrom": {"O181": 1.978, "O184": 1.984, "O202": 2.059, "O175": 2.071, "O131": 2.096}, "iao_charge": 1.54, "iao_charge_in_the_clean_stack": 1.56}, {"atom": "Hf135", "bonds_angstrom": {"O193": 1.913, "O234": 2.089, "O194": 2.091, "O132": 2.181, "O229": 2.262, "O178": 2.328, "O191": 2.554}, "iao_charge": 1.57, "iao_charge_in_the_clean_stack": 1.6}, {"atom": "O237", "bonds_angstrom": {"Hf220": 2.034, "Hf223": 2.24, "Hf206": 2.247, "Hf205": 2.364}, "bond_angles_degrees": [97.2, 97.6, 98.6, 101.8, 106.3, 150.4], "iao_charge": -0.79, "iao_charge_in_the_clean_stack": -0.8}, {"atom": "Hf166", "bonds_angstrom": {"O139": 2.04, "O219": 2.047, "O226": 2.08, "O132": 2.106, "O178": 2.166, "O229": 2.172}, "iao_charge": 1.58, "iao_charge_in_the_clean_stack": 1.59}], "new_bonds_angstrom": {"Si6–S238": 2.22, "O128–Hf217": 2.44, "O131–Hf215": 2.78, "Hf135–O191": 2.55, "Hf169–S238": 2.8, "Hf215–O225": 2.69, "Hf223–O237": 2.24, "S238–H239": 1.35}, "broken_bonds_angstrom": {"O123–Hf211": 3.11, "Hf135–O237": 3.13, "Hf166–O177": 3.01, "Hf171–O200": 2.93}, "largest_move_of_a_host_atom_angstrom": {"within 5 Å": 0.83, "beyond": 0.55}, "included_correction_for_periodic_images_eV": -0.02, "near_atoms_angstrom": {"S238": [0.05, 0.21, -0.79], "H239": [0.51, -1.02, -0.47], "Si6": [-0.56, 0.8, 1.26], "Si13": [-1.5, -1.03, 2.33], "Hf169": [-2.18, -0.75, -2.18], "Si14": [1.26, 1.7, 2.38], "O152": [-0.79, -2.23, -2.44], "O123": [-3.02, -1.6, -0.51], "Si7": [-2.23, 2.54, 1.07], "O119": [2.4, -2.59, -0.81], "O137": [-0.06, 2.42, -2.74], "Si5": [-2.61, -2.44, 0.83], "O125": [-2.3, 2.87, -0.51], "O121": [1.97, 3.14, -0.43], "O116": [-1.5, -3.58, 0.36], "O225": [-1.15, -0.21, -3.91], "Hf174": [2.17, 2.59, -2.34], "Si1": [2.93, -2.82, 0.71], "O167": [1.92, -1.51, -3.57], "Si21": [-2.89, 0.29, 3.66], "Si24": [-0.06, 3.13, 3.66], "Hf223": [0.11, -2.03, -4.41], "O131": [-3.45, -1.52, -3.55], "O181": [-3.25, -3.97, -1.95], "O175": [4.43, -1.76, -2.84], "Hf211": [-4.75, -2.94, -2.73], "Hf206": [-3.02, -2.53, -5.55], "O237": [-0.95, -2.29, -6.37], "O202": [4.75, -4.42, -2.37], "Hf220": [-1.04, -0.44, -7.21], "O184": [-4.73, -3.47, -4.64], "Hf205": [0.87, -3.12, -7.64], "O194": [-2.7, -4.21, -6.65], "O229": [-2.44, -1.83, -8.54], "O219": [-0.53, -0.09, -9.16], "O234": [-0.31, -4.87, -8.03], "Hf135": [-2.14, -4.07, -8.66], "O178": [-0.23, -2.97, -9.41], "Hf166": [-1.41, -1.45, -10.42], "O193": [-3.54, 5.55, -8.98], "O132": [-2.34, -3.32, -10.69], "O139": [0.33, -1.1, -11.42], "O226": [-3.27, -0.99, -11.23], "O191": [-1.26, 5.23, -10.45]}}], "hydrogen's_vibrations_in_r²SCAN": {"charge": "0", "stretches_with_only_that_bond's_atoms_moving_per_cm": [{"bond": "S238–H239", "length_angstrom": 1.351, "with_H": {"harmonic": 2601, "anharmonic_fundamental": 2495}, "with_D": {"harmonic": 1867, "anharmonic_fundamental": 1813}}]}, "higher_forms_with_the_passivant": {"charge 0": {"HSE06": [{"eV_higher": 0.11, "net_spin_moment_mu_B": 0, "new_bonds_angstrom": {"Si6–S238": 2.19, "Hf169–S238": 2.79, "S238–H239": 1.35}, "broken_bonds_angstrom": {"O123–Hf211": 2.97}}], "r²SCAN": [{"eV_higher": 0.17, "net_spin_moment_mu_B": 0, "new_bonds_angstrom": {"Si6–S238": 2.2, "O128–Hf217": 2.65, "Hf169–S238": 2.8, "S238–H239": 1.35}, "broken_bonds_angstrom": {"O123–Hf211": 2.96}}]}}, "run_times": ["r²SCAN relaxation in our DFT code, 9 runs (236 to 237 atoms): 109 to 339 s each on 16 vCPUs (AMD EPYC).", "search of the defect's forms with the learned potential PET-MAD, 3 runs (236 to 238 atoms): 213 to 291 s each on 16 vCPUs (AMD EPYC, Intel Xeon).", "r²SCAN single point with a search for lower states in our DFT code, 4 runs (236 to 237 atoms): 208 to 522 s each on 16 vCPUs (AMD EPYC).", "r²SCAN rough single points on the proposed forms in our DFT code, 5 runs (236 to 238 atoms): 45 to 240 s each on 16 vCPUs (AMD EPYC, AMD EPYC 9755, Intel Xeon, Intel Xeon 6975P-C).", "HSE06 relaxation in our DFT code (237 atoms): 712 s on 16 vCPUs (AMD EPYC).", "HSE06 single point with a search for lower states in our DFT code, 4 runs (236 to 237 atoms): 941 to 1,194 s each on 32 vCPUs (AMD EPYC).", "HSE06 relaxation in our DFT code, 2 runs (236 atoms): 27 to 39 s each on one H200.", "HSE06 relaxation in our DFT code, 3 runs (236 to 238 atoms): 22 to 24 s each on one H100.", "HISS single point with a search for lower states in our DFT code, 2 runs (236 atoms): 73 to 99 s each on one H200.", "HISS single point with a search for lower states in our DFT code (237 atoms): 1,365 s on 32 vCPUs (AMD EPYC).", "HISS single point with a search for lower states in our DFT code, 2 runs (236 to 238 atoms): 79 s each on one H100.", "TASK single point with a search for lower states in our DFT code, 4 runs (236 to 237 atoms): 240 to 563 s each on 16 vCPUs (AMD EPYC).", "r²SCAN relaxation in our DFT code, 7 runs (237 to 238 atoms): 14 to 22 s each on one H100.", "relaxations with a learned potential, and not DFT, 2 runs (238 atoms): 7 to 9 s each on one shared H100.", "r²SCAN single point with a search for lower states in our DFT code (238 atoms): 19 s on one H100.", "HSE06 single point with a search for lower states in our DFT code (238 atoms): 65 s on one H100.", "r²SCAN displacements of hydrogen in our DFT code (238 atoms): 561 s on 16 vCPUs (AMD EPYC 9755)."]}